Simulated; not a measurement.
{"formula": "CsCdAuTe2", "space_group": "Cmme", "property": "spin–orbit splittings at the band edges", "method": {"name": "r²SCAN with spin–orbit coupling", "program": "dft", "known_error": "In our tests on 11 semiconductors with no atom heavier than tellurium, r²SCAN's split-off energies were typically 5% under the measured ones (in Carrier and Wei, arXiv:cond-mat/0403409), while its gaps are usually too narrow, and its spin splittings have had only one test against measurement (Sakano et al., arXiv:1205.3005)."}, "notes": ["The bands, and so the gap, were made self-consistent with spin–orbit coupling, with no atom moved.", "The crystal has an inversion, which with time reversal keeps every level twofold, so no band's spins are split.", "Coordinates of k are in the reciprocal axes of the conventional cell.", "The remaining notes are on the crystal's structure and ground state.", "The gap in r²SCAN+rVV10 is typically 20 to 30% too narrow, by our tests.", "With spin–orbit coupling a gap in r²SCAN+rVV10 is usually too narrow, so it needn't be nearer the real one than the gap without."], "values": {"r²SCAN_gap_without_the_coupling_eV": 2.17, "r²SCAN_gap_with_the_coupling_eV": 1.99, "valence_top_at": "zone-boundary point k = (0, 0, 0.5)", "conduction_bottom_at": "zone-boundary point k = (0, 1, 0)", "valence_spin_splitting_meV": 0, "valence_spin_splitting_coefficient_α_eV_Å": 0, "conduction_spin_splitting_meV": 0, "conduction_spin_splitting_coefficient_α_eV_Å": 0}, "structure": {"cell": {"a": 6.881, "b": 14.983, "c": 6.923}, "sites": [["Cs", "4g", 0, 0.25, 0.2723], ["Cd", "4a", 0.25, 0, 0], ["Au", "4d", 0, 0, 0.5], ["Te", "8m", 0, 0.1146, 0.7789]], "relaxed_in": "r²SCAN+rVV10", "starting_structure": "a calculated one from the Alexandria database"}, "ground_state": {"method": "r²SCAN+rVV10", "program": "dft", "energy_above_hull_meV_per_atom": 6, "magnetic_order": "none"}, "notes_on_the_results": {"notes": ["Without the coupling, neither edge is a threefold level that lies clear of the other bands, so no split-off energy is given."]}, "run_times": {"this_property": ["r²SCAN single point, 2 runs (10 atoms): 10 s (36 k-points) and 15 s (120 k-points) on 4 vCPUs (AMD EPYC).", "r²SCAN single point with band energies, 3 runs (10 atoms, 36 k-points): from 16 s (bands at 53 k-points) to 50 s (bands at 47 k-points) on 4 vCPUs, summing to 88 s.", "r²SCAN+SOC single point with band energies (10 atoms, 36 k-points, with a search for the band edges over many further k-points): 13 s on 16 vCPUs (AMD EPYC).", "Together these used 11 vCPU-minutes."]}}